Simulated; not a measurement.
{"subject": "Diffusion of one Mo adatom on Si(111), with one Cl on each top Si atom", "series": ["Adatoms on Si(111), with one Cl on each top Si atom, in which the adatom changes"], "substrate": "The cell has Cl₉H₉Si₅₄ and one adatom, in 11.53 × 11.53 Å at 120°, and is 26.1 Å high. The slab was cut from the bulk crystal, with 3 bilayers and an H-capped back. The lowest bilayer and its H are held. Its lattice constants are r²SCAN+rVV10's. The clean slab was relaxed in each semilocal method, also from one random shake, which found nothing lower by over 0.02 eV.", "method": {"r²SCAN+rVV10": "Plane-wave PAW in the DFT code, with a cutoff of 510 eV (the middle of a smooth one), 2 × 2 k-points centred on Γ, Gaussian smearing of 0.01 eV extrapolated to zero, and a dipole correction. Spin is collinear, with a free moment. Each site and saddle is converged to 0.03 eV/Å on DFT's own forces, and each saddle's DFT curvature along its path is negative or nearly zero, unless a doubt says otherwise. Forces had an SCF tolerance of 1e-6 eV an atom, which is looser than the default. Each energy had the default, and the program's search for lower electronic states.", "rev-vdW-DF2": "Converged in the same way in the same cell, with a cutoff of 510 eV. r²SCAN+rVV10's points didn't give its barriers, so it had a search of its own, from those paths.", "PBEsol": "Converged in the same way in the same cell, with a cutoff of 510 eV. r²SCAN+rVV10's points didn't give its barriers, so it had a search of its own, from those paths.", "HSE06+D3(BJ)": "Single points on r²SCAN+rVV10's structures, at 510 eV, with the search for lower electronic states. D3 has its published weights, under which its coefficients can jump along a path, so the barriers are HSE06's without it. Only each route's highest saddle was repeated.", "search": "The learned potential PET-MAD-S v1.6.0 and then PET-OMat-S v1.0.0, corrected to this case's 188 r²SCAN+rVV10 points, proposed the structures. From 8 unlike places it found 3 sites and traced 2 paths between sites. Exchange with the surface's atoms isn't covered. Every energy here is DFT's, but which sites a saddle joins, and the stability of each point in other directions, rest on that corrected potential. Two uncorrected potentials also relaxed starts on and between the surface's caps, and gave no new low site. Further rounds let routes stop at minima beneath the surface that lie above the lowest site, but DFT converged no lower route.", "left_out": "The energies have no zero-point or thermal part, and no spin–orbit coupling. The cell is neutral, and the surface has no defects but those named."}, "known_errors": ["Against 87 measured barriers on flat faces, mostly of metals, r²SCAN+rVV10's median error is 26% (0.08 eV), more often too high than too low, which misses our mark of 20%. Between cases that share an adatom or a substrate and differ by over 0.1 eV, it has the right order in 169 of 186 pairs, with a mean error of 47% of the mean difference. The measurements have errors too, and those of different laboratories sometimes differ severalfold. Only 9 of them aren't on metals (Ge(001), Si(001), TiO2(110), graphene), and there the median error is 31% (0.09 eV), or 26% in PBEsol.", "Against 26 measured adsorption energies of metal atoms, nearly all on metals, r²SCAN+rVV10's median error is 26% (0.53 eV; always guessing the measured median gives 15%), and it binds too strongly in 21. That misses our mark of 10%.", "A harder search from other starts, begun on another potential, was made for 19 random cases of this sort (4 slower ones, on the less symmetric faces above all, had not ended, and may do worse). It changed 1 of 18 barriers by over 0.03 eV (+0.12 eV), and 3 more had a value in only one of the searches. Rearranged structures are only met by chance, and it met one over 0.1 eV below the usual search's lowest in 4 of those cases. In one its lowest site was 0.1 eV (3%) lower.", "Thicker or wider slabs of this sort weren't tried with an adatom."], "meanings": "An adsorption energy is from the clean slab and the free atom, and is negative where the atom binds. A barrier for hopping is the highest saddle on the lowest route that was found from the adatom's lowest site to a copy of it, less that site's energy. A structure counts as rearranged, and not as a site, if an atom of the slab has left its place, or if the adatom lies over 2 Å below where it would touch the slab from above (by covalent radii). The capping Cl isn't counted in that height, so a site may lie between the caps or under them. At a site no such Cl has come off the slab.", "doubts": ["Some of these results are doubtful; see the notes after them."], "energies_eV": {"barrier for hopping, in the easiest direction": {"PBEsol": 1.345}, "adsorption energy": {"r²SCAN+rVV10": -3.173, "rev-vdW-DF2": -3.856, "PBEsol": -4.628, "HSE06+D3(BJ)": -3.206}, "adsorption energy in the rearranged structure": {"r²SCAN+rVV10": -3.572}}, "not_found": ["rev-vdW-DF2 has no barrier for hopping in the easiest direction, as it didn't converge on a saddle at the top of the path.", "The barrier for hopping in the easiest direction isn't given in r²SCAN+rVV10, as r²SCAN+rVV10's unconverged points between the site and the saddle rise above that, where the spin changes.", "The barrier for hopping in the easiest direction isn't given in HSE06, as r²SCAN+rVV10's unconverged points between the site and the saddle rise above that, where the spin changes."], "agreement_between_methods": ["The adsorption energy spans 1.455 eV among these 4 methods, or 39% of their mean size.", "They agree on the sign of each energy that more than one of them gives."], "sites_and_saddles_in_r²SCAN+rVV10": {"lowest site": {"nearest_neighbours_A": "3 Si at 2.39, 3 Cl at 2.61, 3 Si at 2.70", "height_over_the_clean_slab's_outermost_atom_A": -1.35, "most_displaced_atom_of_the_slab": "Cl, by 0.08 Å", "adatom's_Hirshfeld_moment_muB": 0.0, "highest_filled_and_lowest_empty_level_at_the_sampled_k_points_from_the_vacuum_eV": {"r²SCAN+rVV10": [-5.21, -4.57], "HSE06+D3(BJ)": [-5.48, -4.47]}, "atoms_around_the_adatom_A": "Mo 0.00 0.00 0.00; Si 1.96 1.13 -0.75; Si -1.96 1.13 -0.75; Si 0.00 -2.26 -0.75; Cl 0.00 -2.19 1.42; Cl -1.90 1.10 1.43; Cl 1.90 1.09 1.42; Si 0.00 2.24 -1.51; Si 1.94 -1.12 -1.51; Si -1.94 -1.12 -1.51"}, "saddle of the hop, whose barrier isn't given": {"energy_over_the_lowest_site_eV": 0.786, "nearest_neighbours_A": "1 Cl at 2.29, 1 Si at 2.38", "height_over_the_clean_slab's_outermost_atom_A": -0.58, "most_displaced_atom_of_the_slab": "Cl, by 1.81 Å, with its neighbours 1 Mo at 2.29 Å", "adatom's_Hirshfeld_moment_muB": 2.8, "cell's_moment_muB": 4.0, "highest_filled_and_lowest_empty_level_at_the_sampled_k_points_from_the_vacuum_eV": {"r²SCAN+rVV10": [-5.41, -5.1], "HSE06+D3(BJ)": [-5.83, -5.05]}, "adatom's_rough_share_of_the_motion_along_the_path": 0.65, "atoms_around_the_adatom_A": "Mo 0.00 0.00 0.00; Cl -0.67 0.39 2.16; Si -1.62 0.94 -1.48; Cl 0.57 -2.62 0.60; Cl 2.56 0.82 0.60; Si 0.47 -2.47 -1.52; Si 2.37 0.82 -1.52; Si -1.46 -1.29 -2.22; Si 0.38 1.91 -2.22; Si 2.43 -1.40 -2.26; Cl 0.47 4.12 0.59; Cl -3.33 -2.47 0.59"}, "other site 1": {"energy_over_the_lowest_site_eV": 1.16, "nearest_neighbours_A": "1 Si at 2.18, 3 Si at 2.38", "height_over_the_clean_slab's_outermost_atom_A": -1.13, "most_displaced_atom_of_the_slab": "Si, by 0.48 Å", "adatom's_Bader_charge_e": -0.15, "adatom's_Hirshfeld_moment_muB": 0.0, "highest_filled_and_lowest_empty_level_at_the_sampled_k_points_from_the_vacuum_eV": {"r²SCAN+rVV10": [-5.33, -4.75]}, "atoms_around_the_adatom_A": "Mo 0.00 0.00 0.00; Si 0.00 0.00 -2.18; Si 1.94 -1.12 -0.78; Si -1.94 -1.12 -0.78; Si 0.00 2.25 -0.78; Cl 2.01 -1.16 1.39; Cl -2.01 -1.16 1.39; Cl 0.00 2.32 1.39; Si 1.90 3.33 -1.63; Si -1.90 3.33 -1.63; Si 3.83 -0.02 -1.63; Si -3.83 -0.02 -1.63; Si 1.93 -3.31 -1.63; Si -1.93 -3.31 -1.64"}, "rearranged structure": {"energy_over_the_lowest_site_eV": -0.399, "place": "beneath the surface", "nearest_neighbours_A": "1 Si at 2.40, 3 Si at 2.43, 6 Si at 2.75", "height_over_the_clean_slab's_outermost_atom_A": -4.41, "most_displaced_atom_of_the_slab": "Si, by 0.08 Å", "adatom's_Hirshfeld_moment_muB": 0.0, "highest_filled_and_lowest_empty_level_at_the_sampled_k_points_from_the_vacuum_eV": {"r²SCAN+rVV10": [-5.47, -4.94]}, "atoms_around_the_adatom_A": "Mo 0.00 0.00 0.00; Si 0.00 0.00 2.40; Si 0.00 -2.29 -0.81; Si -1.98 1.15 -0.81; Si 1.98 1.15 -0.81; Si 1.95 -1.13 -1.57; Si 0.00 2.25 -1.57; Si -1.95 -1.13 -1.57; Si 0.00 -2.25 1.59; Si -1.95 1.13 1.59; Si 1.95 1.13 1.59"}}, "in_the_other_searches": {"rev-vdW-DF2": {"lowest site": {"nearest_neighbours_A": "3 Si at 2.39, 3 Cl at 2.61, 3 Si at 2.71", "size_of_the_adatom's_moment_muB": 0.0}}, "PBEsol": {"lowest site": {"nearest_neighbours_A": "3 Si at 2.39, 3 Cl at 2.57, 3 Si at 2.69", "size_of_the_adatom's_moment_muB": 0.0}, "saddle of the easiest hop": {"nearest_neighbours_A": "1 Cl at 2.27, 1 Si at 2.42, 1 Cl at 2.57, 2 Si at 2.65", "size_of_the_adatom's_moment_muB": 2.71}}}, "clean_surface": {"band_edges_on_a_Γ_centred_3x3_mesh_from_the_vacuum_eV": {"r²SCAN+rVV10": [-5.93, -4.74], "HSE06+D3(BJ)": [-6.26, -4.64]}, "the_same_at_the_k_points_of_the_adatom's_runs,_which_can_miss_the_edges": {"r²SCAN+rVV10": [-5.93, -4.74], "HSE06+D3(BJ)": [-6.26, -4.64]}}, "free_atom": {"moment_muB": {"r²SCAN+rVV10": 6.0, "rev-vdW-DF2": 6.0, "PBEsol": 6.0, "HSE06+D3(BJ)": 6.0}}, "notes_on_the_results": {"doubts": ["PBEsol converged on a lower saddle than the one given, which the search's last paths don't include, so it may have missed a lower route.", "The search met a structure in which the atom has gone beneath the surface, or displaced or reacted with its atoms, and which is 0.40 eV lower in r²SCAN+rVV10, 0.36 eV lower in rev-vdW-DF2 and 0.51 eV lower in PBEsol. So any barriers are those of a metastable adatom, and the barrier to that structure, which wasn't calculated, may be lower.", "In r²SCAN+rVV10 a path between sites that is lower than the hop leads down into a rearranged structure, on the corrected potential. It wasn't counted as a hop, so the atom may well sink or react before it hops, and no rates are given.", "At the saddle of the hop one Si–Cl bond has gone from 2.06 to 3.80 Å, with that Cl 2.29 Å from the adatom. So that barrier is of a move that breaks or stretches such a bond, and only the corrected potential says that it's remade afterwards.", "For the saddle of the hop, the program warned in HSE06+D3(BJ) that D3's coefficients switch near this geometry, which affects the adsorption energy.", "In r²SCAN+rVV10, PBEsol and HSE06+D3(BJ) the spin differs between a site and its saddle. The barrier assumes that it changes freely, and a crossing of the two states elsewhere on the path could lie higher."]}, "run_times": ["r²SCAN+rVV10 relaxation of a clean slab (72 atoms): 63 s on 16 vCPUs (AMD EPYC).", "search for sites and paths on the learned potential PET-MAD-S v1.6.0 (73 atoms): 137 s on 8 vCPUs (Intel Xeon).", "r²SCAN+rVV10 single points that steer the search in the DFT code, 11 runs (73 atoms): 63 to 395 s each on 16 vCPUs (AMD EPYC, Intel Xeon, Intel Xeon 6975P-C).", "search for sites and paths on the learned potential PET-OMat-S v1.0.0, corrected to the DFT points so far, 46 runs (73 atoms): 113 to 697 s each on 8 vCPUs (AMD EPYC, Intel Xeon).", "r²SCAN+rVV10 points that settle a minimum, and its search for lower states, in the DFT code, 5 runs (73 atoms): 248 to 916 s each on 16 vCPUs (AMD EPYC, Intel Xeon, Intel Xeon 6975P-C).", "r²SCAN+rVV10 points that settle a saddle, and its search for lower states, in the DFT code, 22 runs (73 atoms): 199 to 2,927 s each on 16 vCPUs (AMD EPYC, Intel Xeon, Intel Xeon 6975P-C, Intel Xeon Platinum 8259CL).", "search for sites between the caps, on the learned potential PET-MAD-S v1.6.0 (73 atoms): 45 s on 16 vCPUs (Intel Xeon).", "search for sites between the caps, on the learned potential PET-OMat-S v1.0.0 (73 atoms): 57 s on 16 vCPUs (Intel Xeon).", "r²SCAN+rVV10 single point of a clean slab, with the search for lower states, in the DFT code (72 atoms): 93 s on 16 vCPUs (AMD EPYC).", "r²SCAN+rVV10 states of a free atom in the DFT code (1 atoms): 32 s on 8 vCPUs (AMD EPYC).", "r²SCAN+rVV10 single point of a clean slab, for its band edges, in the DFT code (72 atoms): 9 s on one H200.", "r²SCAN+rVV10 single points for the adatom's vibrations in the DFT code, 2 runs (73 atoms): 159 to 317 s each on 16 vCPUs (Intel Xeon).", "rev-vdW-DF2 relaxation of a clean slab, 2 runs (72 atoms): 29 to 135 s each on 16 vCPUs (AMD EPYC).", "rev-vdW-DF2 single point of a clean slab, with the search for lower states, in the DFT code (72 atoms): 70 s on 16 vCPUs (AMD EPYC).", "rev-vdW-DF2 states of a free atom in the DFT code (1 atoms): 24 s on 8 vCPUs (AMD EPYC).", "rev-vdW-DF2 points that settle a minimum, and its search for lower states, in the DFT code (73 atoms): 121 s on 16 vCPUs (AMD EPYC).", "rev-vdW-DF2 points that settle a saddle, and its search for lower states, in the DFT code (73 atoms): 938 s on 16 vCPUs (Intel Xeon).", "PBEsol relaxation of a clean slab, 2 runs (72 atoms): 15 to 85 s each on 16 vCPUs (AMD EPYC).", "PBEsol single point of a clean slab, with the search for lower states, in the DFT code (72 atoms): 77 s on 16 vCPUs (AMD EPYC).", "PBEsol states of a free atom in the DFT code (1 atoms): 13 s on 8 vCPUs (AMD EPYC).", "PBEsol points that settle a minimum, and its search for lower states, in the DFT code (73 atoms): 120 s on 16 vCPUs (AMD EPYC).", "PBEsol points that settle a saddle, and its search for lower states, in the DFT code, 13 runs (73 atoms): 164 to 1,385 s each on 16 vCPUs (AMD EPYC, AMD EPYC 9755, Intel Xeon).", "PBEsol single points that steer the search in the DFT code, 8 runs (73 atoms): 33 to 149 s each on 16 vCPUs (AMD EPYC, AMD EPYC 9755, Intel Xeon).", "PBEsol points that settle a saddle, and its search for lower states, in the DFT code, 9 runs (73 atoms): 31 to 112 s each on one H100.", "HSE06+D3(BJ) single point of a clean slab, with the search for lower states, in the DFT code (72 atoms): 25 s on one H200.", "HSE06+D3(BJ) states of a free atom in the DFT code (1 atoms): 25 s on 8 vCPUs (AMD EPYC).", "HSE06+D3(BJ) single point of a clean slab, for its band edges, in the DFT code (72 atoms): 11 s on one H200.", "HSE06+D3(BJ) single points, with the search for lower states, in the DFT code (73 atoms): 1,156 s on 32 vCPUs (AMD EPYC 9755).", "r²SCAN+rVV10 single points for the adatom's vibrations in the DFT code, 2 runs (73 atoms): 16 to 20 s each on one H100.", "rev-vdW-DF2 points that settle a minimum, and its search for lower states, in the DFT code, 2 runs (73 atoms): 24 to 25 s each on one H100.", "rev-vdW-DF2 points that settle a saddle, and its search for lower states, in the DFT code, 6 runs (73 atoms): 51 to 104 s each on one H100.", "rev-vdW-DF2 single points that steer the search in the DFT code, 7 runs (73 atoms): 11 to 35 s each on one H100.", "PBEsol points that settle a minimum, and its search for lower states, in the DFT code, 2 runs (73 atoms): 29 to 50 s each on one H100.", "PBEsol single points that steer the search in the DFT code, 7 runs (73 atoms): 12 to 21 s each on one H100.", "HSE06+D3(BJ) single points, with the search for lower states, in the DFT code (73 atoms): 45 s on one H100."]}